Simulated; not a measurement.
{"material": "amorphous SiO₂/largely crystalline HfO₂ with an oxide layer of 50% La and 50% Lu, at 10.9×10¹⁴ cations/cm²", "family": "thinner and thicker dipole layers between amorphous silica and largely crystalline hafnia", "design": {"dopant": "La", "codopant": "Lu", "share": 50, "cations": 12}, "added_cations_1e14_per_cm2": {"La": 5.44, "Lu": 5.44}, "method": "Learned potentials made this structure. NEP89 quenched the two films, and PET-MAD relaxed them, and then, with every mass set to 25 u, melted the middle of the stack at 5000 K, held it at 3200 K for 4.5 ps, cooled it to 1400 K in 9 ps and then to 100 K, and relaxed it. r²SCAN at 500 eV (PAW, Γ point, dipole correction) then relaxed it for up to 12 steps, towards 0.12 eV/Å. Atoms tagged 0 stayed where the potentials put them, and those tagged 2 moved as one body. The undoped stacks' and crystalline oxides' values were calculated beforehand in the DFT code, with the same PAW files. A threshold shift is the vacuum step of a blank, which is the same stack with a layer of HfO₂, less this stack's. The blank's layer has as many cations as this one. What HSE06 adds to the blank is taken from a blank with eight. No cell was tested for whether bonds still join the silica to the hafnia.", "check_against_measurements": "At this dose the method failed its check. With La, Al and Y, mean shifts from the blank were 0.37 V off, where predicting no shift gives 0.29, though the three came out in the measured order. From the stack with no layer, which wasn't the check's zero, they were 0.20 V off. The measured values were interpolated or scaled from other doses, and the other elements and quantities are unchecked at this one. Measured with La alone, in other stacks: −55 mV for each 10¹⁴/cm² (Suarez-Segovia et al., IEEE Electron Device Letters), and −0.35 V from a cap of unknown dose (Sato et al., VLSI Symposium 2008). No measured shift was compared for Lu.", "limits": "There is no silicon channel, gate metal or fixed charge, and the layer was put at the interface by hand. The potentials have no explicit long-range electrostatics. PET-MAD's energies favour large dipoles more than r²SCAN's do, so it probably exaggerates differences between layers. The slab's free faces can set its gap. The melt's height is fixed by an assumed volume for each oxide, which the added thickness mostly repeats.", "note": "This is one small glass. Its step scatters from glass to glass by 0.6 to 1.2 V, depending on the layer, so only the mean of many is a prediction. A state's shares are as the DFT code divides it among the atoms, and another division would give other shares.", "zero_of_the_shifts": "The blank only adds HfO₂ to HfO₂, which should shift nothing, yet its vacuum step lies 0.41 ± 0.05 V from that of the stack with no layer, for an unknown cause. So the zero of these shifts is unsure by about that much, and those from the blank were mostly more negative than the measured ones.", "threshold_shift_of_all_cells_V": {"mean": -0.626, "standard_error": 0.07, "cells": 127, "mean_from_the_stack_with_no_layer": -0.213}, "r2SCAN": {"vacuum_step_hafnia_less_silica_eV": 0.048, "slab_gap_eV": 3.798, "highest_filled_state_shares": {"O": 0.87, "Si": 0.0, "Hf": 0.02, "La": 0.01, "Lu": 0.09}, "lowest_empty_state_shares": {"O": 0.6, "Si": 0.35, "Hf": 0.0, "La": 0.04, "Lu": 0.01}, "threshold_shift_V": -1.06, "largest_force_left_eV_per_angstrom": 0.116, "dopants": {"La": {"effective_coordination_number": 5.95, "oxygen_bond_angstrom": 2.446, "share_of_its_oxygens_on_Si": 0.36, "share_of_its_oxygens_on_Hf": 0.55}, "Lu": {"effective_coordination_number": 5.09, "oxygen_bond_angstrom": 2.203, "share_of_its_oxygens_on_Si": 0.57, "share_of_its_oxygens_on_Hf": 0.26}}, "Si_O_Si_bridges": 40, "oxygens_on_one_Si": 16, "O_O_bonds": 0}, "structure_from_the_learned_potentials": {"cell_angstrom": [10.5, 10.5, 31.0], "elements": "O O Si O O O O O O Si Si O Si Si Si O O O Si O O O Si O O O Si Si O O Si O O O Si O Si O O Si O O O O O Si O Si O Si Si O O Si Si Si O O O O O Si O O O O Si Si O O O O Hf O O Hf Hf O O Hf O O O Hf O O O O O O O O O Hf O O O Hf Hf O O Hf O Hf O O Hf O Hf O Hf O O O Hf O Hf Hf O O O O O Hf Hf O Hf Hf Hf Hf O O O O O O Hf O O O O Hf O O O La La O La O O Lu O O La O O O O Lu O O Lu O Lu O Lu La O O O La Lu O", "tags": "011110111000001011111011111000010110111000100010011000110110111011010101211221211111222112112222112221111222212121111222221121121111112211222222111111111111111111111111111111", "positions_angstrom": [[4.499, 5.243, 8.317], [1.874, 2.642, 10.11], [5.438, 3.228, 13.921], [1.016, 5.214, 15.19], [4.705, 8.499, 12.226], [5.368, 9.921, 8.147], [9.147, 6.115, 13.856], [8.222, 1.969, 11.76], [0.399, 6.536, 11.969], [0.792, 3.009, 8.968], [7.914, 2.068, 6.693], [8.447, 5.785, 8.827], [2.76, 0.124, 5.953], [0.438, 2.083, 6.183], [7.565, 5.63, 10.176], [2.792, 8.955, 5.54], [3.629, 7.049, 10.213], [6.069, 6.185, 10.147], [1.785, 0.892, 16.082], [8.304, 6.4, 11.401], [0.912, 8.048, 14.159], [0.823, 3.657, 5.798], [3.572, 8.417, 11.077], [6.183, 1.063, 10.202], [8.886, 0.403, 14.419], [9.567, 4.192, 12.138], [1.863, 2.224, 11.718], [3.788, 9.513, 8.34], [1.086, 4.467, 8.249], [6.609, 2.054, 5.688], [2.963, 7.455, 6.37], [7.551, 4.043, 10.505], [4.731, 3.863, 6.063], [5.661, 2.212, 12.613], [4.521, 5.782, 9.835], [4.02, 1.155, 5.534], [3.297, 4.823, 12.372], [3.252, 6.861, 16.519], [4.42, 2.579, 15.034], [8.201, 5.135, 7.37], [9.337, 1.757, 5.94], [6.716, 5.608, 6.801], [2.962, 1.165, 12.162], [8.079, 3.522, 7.397], [2.84, 0.066, 7.572], [6.01, 0.874, 8.563], [4.544, 4.585, 13.433], [5.057, 2.26, 6.221], [9.622, 5.495, 6.599], [8.893, 3.232, 10.975], [6.713, 1.309, 11.723], [3.342, 8.028, 7.847], [1.396, 0.926, 5.493], [5.08, 5.308, 6.788], [1.516, 7.372, 12.841], [9.916, 5.432, 15.169], [7.493, 1.018, 7.884], [2.146, 8.526, 11.878], [9.572, 6.598, 16.281], [1.676, 6.366, 6.387], [3.967, 4.69, 10.902], [7.385, 10.268, 14.217], [9.828, 3.035, 9.704], [4.261, 6.503, 5.99], [3.568, 9.587, 9.949], [2.764, 6.258, 12.934], [0.707, 5.04, 6.737], [9.511, 5.83, 12.324], [0.707, 1.94, 7.765], [1.325, 1.915, 14.842], [5.08, 1.998, 7.834], [6.898, 10.438, 12.603], [9.129, 4.619, 23.968], [4.276, 2.049, 19.558], [7.502, 10.229, 19.792], [3.877, 2.032, 25.074], [7.377, 2.033, 25.076], [2.187, 2.017, 21.34], [5.626, 5.981, 25.449], [1.9, 9.017, 20.037], [0.209, 10.21, 19.833], [9.072, 7.406, 21.618], [9.179, 4.932, 21.762], [9.104, 8.839, 20.219], [0.373, 8.755, 23.692], [9.13, 3.177, 25.498], [3.877, 8.754, 23.689], [9.323, 3.921, 15.226], [0.429, 0.11, 16.412], [3.881, 6.033, 23.49], [5.47, 7.39, 21.194], [2.365, 7.319, 20.998], [7.372, 8.753, 23.691], [9.122, 9.867, 23.975], [7.375, 6.035, 23.49], [9.123, 0.733, 25.448], [2.118, 4.944, 21.844], [0.404, 6.185, 21.311], [5.625, 9.871, 23.978], [7.382, 3.504, 23.682], [2.126, 3.174, 25.492], [0.349, 1.091, 21.392], [5.706, 10.106, 21.738], [5.736, 3.497, 20.037], [7.335, 4.95, 19.838], [0.378, 6.035, 23.489], [5.63, 4.621, 23.967], [5.626, 0.736, 25.455], [0.374, 7.278, 25.078], [9.102, 10.121, 21.845], [3.876, 7.279, 25.078], [5.452, 9.94, 17.776], [9.121, 8.423, 25.503], [5.663, 4.86, 21.828], [9.125, 3.702, 20.022], [0.243, 7.644, 19.733], [7.312, 6.3, 21.307], [0.376, 2.031, 25.072], [2.125, 5.979, 25.445], [3.88, 3.503, 23.68], [2.126, 0.732, 25.445], [0.373, 0.784, 23.489], [3.033, 10.359, 15.764], [7.418, 1.066, 21.405], [7.372, 7.278, 25.079], [7.399, 1.818, 16.772], [3.853, 8.704, 16.971], [2.125, 9.866, 23.973], [5.698, 9.024, 19.906], [3.882, 6.034, 21.411], [3.8, 9.849, 19.986], [7.452, 2.364, 19.768], [1.993, 10.064, 21.838], [2.131, 8.681, 18.047], [3.883, 0.784, 23.491], [2.125, 8.422, 25.501], [3.936, 0.961, 21.322], [9.127, 2.206, 21.654], [7.373, 0.784, 23.492], [0.378, 3.504, 23.678], [5.622, 8.426, 25.507], [2.129, 4.618, 23.967], [9.126, 5.981, 25.447], [5.628, 3.179, 25.493], [2.618, 4.599, 17.424], [1.143, 6.48, 17.599], [9.153, 1.095, 17.958], [6.334, 5.984, 16.263], [5.873, 6.835, 14.075], [7.715, 8.699, 14.635], [6.772, 3.848, 14.466], [9.89, 8.988, 15.404], [9.079, 3.646, 18.004], [4.985, 8.402, 15.237], [4.159, 10.411, 13.601], [4.136, 4.938, 19.73], [0.093, 2.244, 19.641], [9.007, 9.181, 17.416], [0.362, 5.003, 19.69], [7.504, 3.948, 16.63], [2.382, 1.989, 17.117], [5.656, 2.161, 21.635], [4.593, 5.577, 17.655], [6.116, 0.401, 14.97], [2.47, 3.648, 15.552], [0.355, 1.875, 12.129], [9.87, 2.239, 13.908], [7.137, 8.028, 17.135], [7.463, 7.718, 19.612], [4.975, 7.597, 18.419], [2.213, 3.659, 12.574], [2.195, 3.267, 19.324], [5.377, 1.468, 16.959], [5.63, 3.61, 17.82]]}, "structure_after_r2SCAN": {"cell_angstrom": [10.5, 10.5, 31.0], "elements": "O O Si O O O O O O Si Si O Si Si Si O O O Si O O O Si O O O Si Si O O Si O O O Si O Si O O Si O O O O O Si O Si O Si Si O O Si Si Si O O O O O Si O O O O Si Si O O O O Hf O O Hf Hf O O Hf O O O Hf O O O O O O O O O Hf O O O Hf Hf O O Hf O Hf O O Hf O Hf O Hf O O O Hf O Hf Hf O O O O O Hf Hf O Hf Hf Hf Hf O O O O O O Hf O O O O Hf O O O La La O La O O Lu O O La O O O O Lu O O Lu O Lu O Lu La O O O La Lu O", "tags": "011110111000001011111011111000010110111000100010011000110110111011010101211221211111222112112222112221111222212121111222221121121111112211222222111111111111111111111111111111", "positions_angstrom": [[4.499, 5.243, 8.317], [1.898, 2.666, 10.075], [5.461, 3.017, 13.844], [1.062, 5.081, 15.025], [4.794, 8.437, 12.103], [5.368, 9.921, 8.147], [9.227, 6.044, 13.77], [8.222, 1.938, 11.726], [0.493, 6.489, 11.9], [0.792, 3.009, 8.968], [7.914, 2.068, 6.693], [8.447, 5.785, 8.827], [2.76, 0.124, 5.953], [0.438, 2.083, 6.183], [7.574, 5.615, 10.178], [2.792, 8.955, 5.54], [3.599, 6.988, 10.182], [6.072, 6.167, 10.171], [1.773, 0.713, 15.944], [8.357, 6.399, 11.362], [1.006, 7.884, 14.167], [0.823, 3.657, 5.798], [3.6, 8.361, 11.037], [6.199, 1.018, 10.168], [8.916, 0.184, 14.319], [9.64, 4.179, 12.01], [1.868, 2.152, 11.652], [3.788, 9.513, 8.34], [1.086, 4.467, 8.249], [6.609, 2.054, 5.688], [2.963, 7.455, 6.37], [7.551, 4.026, 10.489], [4.731, 3.863, 6.063], [5.61, 2.03, 12.514], [4.532, 5.745, 9.84], [4.02, 1.155, 5.534], [3.363, 4.694, 12.353], [3.385, 6.686, 16.254], [4.402, 2.376, 14.917], [8.201, 5.135, 7.37], [9.337, 1.757, 5.94], [6.716, 5.608, 6.801], [2.944, 1.057, 12.02], [8.079, 3.522, 7.397], [2.84, 0.066, 7.572], [6.01, 0.874, 8.563], [4.62, 4.416, 13.384], [5.057, 2.26, 6.221], [9.622, 5.495, 6.599], [8.898, 3.199, 10.932], [6.747, 1.204, 11.679], [3.342, 8.028, 7.847], [1.396, 0.926, 5.493], [5.08, 5.308, 6.788], [1.61, 7.258, 12.83], [9.962, 5.259, 15.032], [7.493, 1.018, 7.884], [2.227, 8.464, 11.923], [9.576, 6.338, 16.202], [1.676, 6.366, 6.387], [4.011, 4.613, 10.873], [7.402, 10.096, 14.092], [9.804, 2.99, 9.638], [4.261, 6.503, 5.99], [3.543, 9.551, 9.934], [2.868, 6.149, 12.893], [0.707, 5.04, 6.737], [9.588, 5.798, 12.235], [0.707, 1.94, 7.765], [1.355, 1.66, 14.634], [5.08, 1.998, 7.834], [6.996, 10.303, 12.468], [9.246, 4.387, 23.696], [4.412, 1.806, 19.26], [7.609, 10.025, 19.542], [3.994, 1.8, 24.801], [7.494, 1.801, 24.803], [2.313, 1.777, 21.085], [5.743, 5.749, 25.176], [2.008, 8.809, 19.787], [0.329, 10.008, 19.57], [9.191, 7.189, 21.328], [9.291, 4.717, 21.502], [9.22, 8.627, 19.916], [0.49, 8.524, 23.42], [9.247, 2.945, 25.225], [3.994, 8.523, 23.417], [9.392, 3.748, 15.02], [0.447, -0.124, 16.223], [3.998, 5.801, 23.218], [5.58, 7.171, 20.954], [2.495, 7.097, 20.717], [7.488, 8.522, 23.418], [9.239, 9.636, 23.703], [7.492, 5.803, 23.218], [9.24, 0.501, 25.175], [2.232, 4.717, 21.561], [0.52, 5.98, 21.053], [5.742, 9.639, 23.706], [7.498, 3.273, 23.409], [2.243, 2.942, 25.219], [0.455, 0.868, 21.14], [5.81, 9.886, 21.479], [5.848, 3.287, 19.794], [7.446, 4.751, 19.561], [0.494, 5.803, 23.216], [5.747, 4.389, 23.694], [5.743, 0.504, 25.182], [0.491, 7.046, 24.806], [9.225, 9.898, 21.568], [3.992, 7.047, 24.806], [5.61, 9.684, 17.561], [9.238, 8.191, 25.23], [5.786, 4.634, 21.561], [9.238, 3.501, 19.778], [0.379, 7.441, 19.498], [7.429, 6.084, 21.052], [0.492, 1.8, 24.8], [2.242, 5.747, 25.172], [3.996, 3.271, 23.408], [2.242, 0.5, 25.173], [0.49, 0.552, 23.216], [3.103, 10.273, 15.72], [7.532, 0.852, 21.154], [7.489, 7.047, 24.807], [7.488, 1.601, 16.62], [3.953, 8.513, 16.786], [2.242, 9.634, 23.701], [5.807, 8.812, 19.675], [4.003, 5.826, 21.154], [3.911, 9.626, 19.708], [7.566, 2.163, 19.533], [2.111, 9.834, 21.575], [2.214, 8.486, 17.798], [4.0, 0.552, 23.218], [2.242, 8.19, 25.228], [4.053, 0.735, 21.048], [9.229, 1.99, 21.42], [7.49, 0.553, 23.219], [0.494, 3.272, 23.406], [5.739, 8.194, 25.235], [2.246, 4.386, 23.694], [9.243, 5.749, 25.174], [5.745, 2.947, 25.221], [2.701, 4.435, 17.206], [1.242, 6.308, 17.376], [9.251, 0.892, 17.787], [6.376, 5.773, 15.991], [5.787, 6.785, 13.865], [7.694, 8.527, 14.516], [6.874, 3.461, 14.345], [9.891, 8.783, 15.285], [9.205, 3.415, 17.764], [4.92, 8.374, 14.959], [4.129, 10.343, 13.529], [4.251, 4.721, 19.485], [0.198, 2.05, 19.433], [9.149, 8.876, 17.357], [0.455, 4.817, 19.425], [7.585, 3.738, 16.444], [2.19, 1.873, 16.98], [5.751, 1.94, 21.377], [4.668, 5.363, 17.406], [6.144, 0.286, 14.804], [2.444, 3.443, 15.379], [0.341, 1.823, 11.995], [9.859, 2.028, 13.795], [7.27, 7.69, 17.001], [7.551, 7.499, 19.393], [5.059, 7.356, 18.199], [2.258, 3.55, 12.564], [2.289, 3.115, 19.144], [5.468, 1.252, 16.832], [5.727, 3.414, 17.596]]}, "run_times": ["melt and quench of 2 cells with the learned potential PET-MAD, 64 runs (174 atoms): 2,757 to 5,370 s each on 4 vCPUs (AMD EPYC, Intel Xeon).", "r²SCAN relaxation, 128 runs (174 atoms): 119 to 1,285 s each on 16 vCPUs (AMD EPYC, Intel Xeon).", "HSE06 single point, 3 runs (174 atoms): 583 to 1,109 s each on 16 vCPUs (AMD EPYC, Intel Xeon)."]}